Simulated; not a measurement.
{"series": "Ions by the loss of OEt from Si(OH)ₙ(OEt)2, in the gas", "what_changes": "the number of OH ligands, n", "about": "These values are gathered from the members' own records, and the series may have further members that aren't given here. A pair of members is compared in the methods that have both. The methods disagree on it if two put it in opposite orders, each by more than any stated margin, and it's otherwise too close to tell if one is within that margin. Signs are counted likewise. A percentage is null where the mean size is within the margin. Agreement between methods doesn't show that they're right.", "quantities": [{"quantity": "the threshold at 0 K of dissociative attachment, with the electron on what is lost, in eV", "methods_and_checks": ["A threshold is the least energy that an electron has to bring for the parts at rest, with no barrier or resonance calculated, and a negative one means that the step gives out energy. Single points in PySCF, in a triple-zeta basis with diffuse functions (quadruple zeta for CCSD(T)), on ωB97X-D3(BJ) structures, with a shared spin–orbit shift and, unless the value is vertical, zero-point energy. A member may never have been made. Each ion has the lowest form that any start reached. Other isomers weren't searched for, and may lie lower. Thresholds of attachment aren't checked against measurements."], "members": [{"member": "e⁻ + Si(OEt)2 → Si(OEt) + OEt⁻", "ωB97M-V": 3.22, "PBE0-D3(BJ)": 3.04, "r²SCAN-D4": 2.99, "B2GP-PLYP-D3(BJ)": 3.14, "CCSD(T)": 3.16}, {"member": "e⁻ + Si(OH)(OEt)2 → Si(OH)(OEt) + OEt⁻", "ωB97M-V": 1.04, "PBE0-D3(BJ)": 1.3, "r²SCAN-D4": 1.38, "B2GP-PLYP-D3(BJ)": 1.24, "CCSD(T)": 1.18}, {"member": "e⁻ + Si(OH)2(OEt)2 → Si(OH)2(OEt) + OEt⁻", "ωB97M-V": 3.77, "PBE0-D3(BJ)": 3.52, "r²SCAN-D4": 3.43, "B2GP-PLYP-D3(BJ)": 3.68, "CCSD(T)": 3.75}], "agreement": {"margin": 0.05, "all methods": {"on_each_member's_sign": {"agree": 3, "disagree": 0}, "on_each_pair's_order": {"agree": 3, "disagree": 0}}, "PBE0-D3(BJ) against ωB97M-V": {"on_each_member's_sign": {"agree": 3, "disagree": 0}, "on_each_pair's_order": {"agree": 3, "disagree": 0}, "mean_difference": -0.0567, "mean_absolute_difference_as_percent_of_the_mean_size": 8.6, "mean_absolute_difference_in_changes_between_members_as_percent_of_their_mean_size": 18.7}, "r²SCAN-D4 against ωB97M-V": {"on_each_member's_sign": {"agree": 3, "disagree": 0}, "on_each_pair's_order": {"agree": 3, "disagree": 0}, "mean_difference": -0.0767, "mean_absolute_difference_as_percent_of_the_mean_size": 11.3, "mean_absolute_difference_in_changes_between_members_as_percent_of_their_mean_size": 24.9}, "B2GP-PLYP-D3(BJ) against ωB97M-V": {"on_each_member's_sign": {"agree": 3, "disagree": 0}, "on_each_pair's_order": {"agree": 3, "disagree": 0}, "mean_difference": 0.01, "mean_absolute_difference_as_percent_of_the_mean_size": 4.6, "mean_absolute_difference_in_changes_between_members_as_percent_of_their_mean_size": 10.6}, "CCSD(T) against ωB97M-V": {"on_each_member's_sign": {"agree": 3, "disagree": 0}, "on_each_pair's_order": {"agree": 3, "disagree": 0}, "mean_difference": 0.02, "mean_absolute_difference_as_percent_of_the_mean_size": 2.7, "mean_absolute_difference_in_changes_between_members_as_percent_of_their_mean_size": 7.3}}}, {"quantity": "the threshold at 0 K of dissociative ionisation, in eV", "methods_and_checks": ["A threshold is the least energy that an electron has to bring for the parts at rest, with no barrier or resonance calculated, and a negative one means that the step gives out energy. Single points in PySCF, in a triple-zeta basis with diffuse functions (quadruple zeta for CCSD(T)), on ωB97X-D3(BJ) structures, with a shared spin–orbit shift and, unless the value is vertical, zero-point energy. A member may never have been made. Each ion has the lowest form that any start reached. Other isomers weren't searched for, and may lie lower. The check that follows covers only the members that are marked as within it. On 16 measured thresholds of dissociative ionisation (of halomethanes, three hydrides and three carbonyls), ωB97M-V is off by a mean of 0.25 eV (2.1%), which passes the limit of 3% that was set beforehand, as do its trends."], "members": [{"member": "e⁻ + Si(OEt)2 → Si(OEt)⁺ + OEt + 2 e⁻", "note": "OEt keeps 1 imaginary mode, of up to 64i cm⁻¹, which pushing the atoms that way didn't remove.", "ωB97M-V": 10.68, "PBE0-D3(BJ)": 10.72, "r²SCAN-D4": 10.73, "B2GP-PLYP-D3(BJ)": 10.78, "CCSD(T)": 10.91}, {"member": "e⁻ + Si(OH)(OEt)2 → Si(OH)(OEt)⁺ + OEt + 2 e⁻", "note": "OEt keeps 1 imaginary mode, of up to 64i cm⁻¹, which pushing the atoms that way didn't remove.", "ωB97M-V": 11.28, "PBE0-D3(BJ)": 11.26, "r²SCAN-D4": 11.23, "B2GP-PLYP-D3(BJ)": 11.4, "CCSD(T)": 11.56}, {"member": "e⁻ + Si(OH)2(OEt)2 → Si(OH)2(OEt)⁺ + OEt + 2 e⁻", "note": "OEt keeps 1 imaginary mode, of up to 64i cm⁻¹, which pushing the atoms that way didn't remove.", "ωB97M-V": 11.56, "PBE0-D3(BJ)": 11.43, "r²SCAN-D4": 11.42, "B2GP-PLYP-D3(BJ)": 11.59, "CCSD(T)": 11.75}], "agreement": {"margin": 0.05, "all methods": {"on_each_member's_sign": {"agree": 3, "disagree": 0}, "on_each_pair's_order": {"agree": 3, "disagree": 0}}, "PBE0-D3(BJ) against ωB97M-V": {"on_each_member's_sign": {"agree": 3, "disagree": 0}, "on_each_pair's_order": {"agree": 3, "disagree": 0}, "mean_difference": -0.0367, "mean_absolute_difference_as_percent_of_the_mean_size": 0.6, "mean_absolute_difference_in_changes_between_members_as_percent_of_their_mean_size": 19.3}, "r²SCAN-D4 against ωB97M-V": {"on_each_member's_sign": {"agree": 3, "disagree": 0}, "on_each_pair's_order": {"agree": 3, "disagree": 0}, "mean_difference": -0.0467, "mean_absolute_difference_as_percent_of_the_mean_size": 0.7, "mean_absolute_difference_in_changes_between_members_as_percent_of_their_mean_size": 21.6}, "B2GP-PLYP-D3(BJ) against ωB97M-V": {"on_each_member's_sign": {"agree": 3, "disagree": 0}, "on_each_pair's_order": {"agree": 3, "disagree": 0}, "mean_difference": 0.0833, "mean_absolute_difference_as_percent_of_the_mean_size": 0.7, "mean_absolute_difference_in_changes_between_members_as_percent_of_their_mean_size": 10.2}, "CCSD(T) against ωB97M-V": {"on_each_member's_sign": {"agree": 3, "disagree": 0}, "on_each_pair's_order": {"agree": 3, "disagree": 0}, "mean_difference": 0.233, "mean_absolute_difference_as_percent_of_the_mean_size": 2.1, "mean_absolute_difference_in_changes_between_members_as_percent_of_their_mean_size": 10.2}}}, {"quantity": "the threshold at 0 K of dissociative attachment, with the electron on what remains, in eV", "methods_and_checks": ["A threshold is the least energy that an electron has to bring for the parts at rest, with no barrier or resonance calculated, and a negative one means that the step gives out energy. Single points in PySCF, in a triple-zeta basis with diffuse functions (quadruple zeta for CCSD(T)), on ωB97X-D3(BJ) structures, with a shared spin–orbit shift and, unless the value is vertical, zero-point energy. A member may never have been made. Each ion has the lowest form that any start reached. Other isomers weren't searched for, and may lie lower. Thresholds of attachment aren't checked against measurements."], "members": [{"member": "e⁻ + Si(OEt)2 → Si(OEt)⁻ + OEt", "note": "OEt keeps 1 imaginary mode, of up to 64i cm⁻¹, which pushing the atoms that way didn't remove.", "ωB97M-V": 4.42, "PBE0-D3(BJ)": 3.95, "r²SCAN-D4": 3.87, "B2GP-PLYP-D3(BJ)": 4.38, "CCSD(T)": 4.37}, {"member": "e⁻ + Si(OH)2(OEt)2 → Si(OH)2(OEt)⁻ + OEt", "note": "OEt keeps 1 imaginary mode, of up to 64i cm⁻¹, which pushing the atoms that way didn't remove.", "ωB97M-V": 3.82, "PBE0-D3(BJ)": 3.72, "r²SCAN-D4": 3.77, "B2GP-PLYP-D3(BJ)": 4.0, "CCSD(T)": 4.0}], "agreement": {"margin": 0.05, "all methods": {"on_each_member's_sign": {"agree": 2, "disagree": 0}, "on_each_pair's_order": {"agree": 1, "disagree": 0}}, "PBE0-D3(BJ) against ωB97M-V": {"on_each_member's_sign": {"agree": 2, "disagree": 0}, "on_each_pair's_order": {"agree": 1, "disagree": 0}, "mean_difference": -0.285, "mean_absolute_difference_as_percent_of_the_mean_size": 6.9, "mean_absolute_difference_in_changes_between_members_as_percent_of_their_mean_size": 61.7}, "r²SCAN-D4 against ωB97M-V": {"on_each_member's_sign": {"agree": 2, "disagree": 0}, "on_each_pair's_order": {"agree": 1, "disagree": 0}, "mean_difference": -0.3, "mean_absolute_difference_as_percent_of_the_mean_size": 7.3, "mean_absolute_difference_in_changes_between_members_as_percent_of_their_mean_size": 83.3}, "B2GP-PLYP-D3(BJ) against ωB97M-V": {"on_each_member's_sign": {"agree": 2, "disagree": 0}, "on_each_pair's_order": {"agree": 1, "disagree": 0}, "mean_difference": 0.07, "mean_absolute_difference_as_percent_of_the_mean_size": 2.7, "mean_absolute_difference_in_changes_between_members_as_percent_of_their_mean_size": 36.7}, "CCSD(T) against ωB97M-V": {"on_each_member's_sign": {"agree": 2, "disagree": 0}, "on_each_pair's_order": {"agree": 1, "disagree": 0}, "mean_difference": 0.065, "mean_absolute_difference_as_percent_of_the_mean_size": 2.8, "mean_absolute_difference_in_changes_between_members_as_percent_of_their_mean_size": 38.3}}}]}